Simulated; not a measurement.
{"formula": "Ge2SiO6", "space_group": "C2/c", "property": "band gap under pressure", "method": {"name": "r²SCAN, from cells of slightly less and more volume with the shape and atoms relaxed, at 0 K", "program": "dft", "known_error": "In our tests of r²SCAN on nine mostly stiff crystals without moments, the gap's dE/d ln V was on average 1.0 eV from the measured one and its dE/dP 7 meV per GPa, though a soft crystal's error per GPa can be many times that."}, "notes": ["The remaining notes are on the crystal's structure and ground state.", "The crystal's structure is within 0.1 Å of space group Ibam.", "The gap in r²SCAN is typically 20 to 30% too narrow, by our tests."], "caution": "Some of these results are doubtful; see the notes after them.", "values": {"gap_slope_with_pressure_meV_per_GPa": null, "gap_slope_with_log_volume_eV": null, "least_direct_gap_slope_with_log_volume_eV": null, "hydrostatic_bulk_modulus_GPa": null}, "structure": {"cell": {"a": 10.689, "b": 11.198, "c": 5.162, "beta": 118.77}, "sites": [["Ge", "8f", 0.2495, 0.0839, 0.378], ["Si", "4e", 0, 0.2509, 0.25], ["O", "8f", 0.0983, 0.3329, 0.537], ["O", "8f", 0.0989, 0.169, 0.1604], ["O", "8f", 0.2485, 0.0496, 0.7076]], "relaxed_in": "r²SCAN", "starting_structure": "a calculated one from the Alexandria database"}, "ground_state": {"method": "r²SCAN", "program": "dft", "energy_above_hull_meV_per_atom": 76, "band_gap_eV": 4.66, "magnetic_order": "none"}, "notes_on_the_results": {"notes": ["Under pressure the cell shears or folds, by up to 5.2%, so no slope is given.", "Its elastic constants didn't settle whether the structure is mechanically stable, and these results are for it with its symmetry kept."]}, "run_times": {"this_property": ["r²SCAN relaxation in a fixed cell, 5 runs (18 atoms, 144 k-points): from 6 s (1 step) to 28 s (9 steps) on 16 vCPUs (AMD EPYC), summing to 93 s."]}}